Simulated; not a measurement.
{"formula": "Ca2RhIrZn", "space_group": "Imm2", "property": "Mössbauer parameters", "of": {"nucleus": "193Ir"}, "method": {"name": "r²SCAN", "program": "dft", "known_error": "These runs use the DFT code's usual PAW data, as the ground state did."}, "notes": ["The hyperfine field rests on the calculated magnetic order, leaves out its orbital and dipolar parts, which can be as large, and isn't given as a value. It has hardly been tested at this nucleus, and may be several times off.", "Spin–orbit coupling is left out, which can move the gradients at and beside Ir. In our tests it moved some heavy elements' by next to nothing, and Bi's in Bi₂Se₃ by over half.", "The gradients are those of the magnetic state, whose order, uneven filling of the orbitals or slight distortion can give a site a gradient or an asymmetry that the structure's symmetry forbids.", "Where the asymmetry is near 1, the signs and Vzz's axis say little.", "The remaining notes are on the crystal's structure and ground state.", "The magnetic orders were compared without spin–orbit coupling, which is strong on Rh, and can change which is lowest."], "caution": "The crystal's structure or ground state is in some doubt; see the notes after the results.", "values": {"sites": {"Ir": {"isomer_shift_mm_per_s": 1.59, "quadrupole_splitting_mm_per_s": 3.59, "Vzz_1e21_V_per_m2": 20.6, "asymmetry": 0.91, "Vzz_axis": "along b", "contact_hyperfine_field_T": null}}}, "structure": {"cell": {"a": 4.246, "b": 8.829, "c": 5.417}, "sites": [["Ca", "4d", 0, 0.3014, 0], ["Rh", "2a", 0, 0, 0.2654], ["Ir", "2a", 0, 0, 0.7375], ["Zn", "2b", 0, 0.5, 0.4977]], "relaxed_in": "r²SCAN", "starting_structure": "a calculated one from the Open Quantum Materials Database"}, "ground_state": {"method": "r²SCAN", "program": "dft", "energy_above_hull_meV_per_atom": 24, "magnetic_order": "ferromagnetic", "kind_of_order_is_decided_in_this_method": false}, "notes_on_the_results": {"notes": ["The parameters are for atoms at rest. Velocities are for the γ ray of 73 keV. The splitting has the sign of eQVzz, for the ground level's tabulated quadrupole moment Q of +751 mb (Stone, IAEA, INDC(NDS)-0833, 2021).", "At Ir the calculation gives a contact hyperfine field of −1.0 T, counted as positive along the crystal's net spin moment.", "By Löwdin's projections in the DFT code, Ir's d orbitals hold 8.32 electrons, and dxy + dx²−y² − (dxz + dyz)/2 − dz² is −0.17, with z along the axis of Vzz. These counts move charge from anions to cations, so they compare only between sites with like neighbours, and to about 0.03 electron. A positive imbalance makes Vzz more positive, but uneven p orbitals, which aren't counted, often outweigh it.", "The isomer shift is against Ir metal, from the density at the nucleus by a straight line that is fitted to the measured shifts of 7 sites. So few sites make the known error itself unsure, and five of them are complex ions, which we calculated in salts of our own choice.", "The remaining notes are on the crystal's structure and ground state.", "The magnetic order is undecided, since the lowest states are too close to rank with confidence. DFT often gives a metal weak moments that the real one lacks, so this one's may not be real.", "Spin–orbit coupling takes the ground state's density of states at the Fermi level from 0.47 to 0.60 per eV per atom.", "Spin–orbit coupling takes the ground state's largest spin moment from 0.31 to 0.11 μB."]}, "run_times": {"this_property": ["r²SCAN single point with electric field gradients (5 atoms, 4,000 k-points, spin-polarised): 85 s on 16 vCPUs (Intel Xeon).", "r²SCAN single point with electric field gradients on a coarser k-mesh as a check (5 atoms, 1,920 k-points, spin-polarised): 5.0 min on 4 vCPUs (Intel Xeon).", "r²SCAN single point (5 atoms, 864 k-points, spin-polarised): 97 s on 4 vCPUs (AMD EPYC).", "Together these used 49 vCPU-minutes."]}}